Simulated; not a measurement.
{"formula": "Li3Mg2F7", "space_group": "Cmc2_1", "property": "relaxed structure and formation energy", "method": {"name": "r²SCAN", "program": "dft", "known_error": "On oxides and halides in our tests, it missed measured formation enthalpies by 0.07 eV per atom and volumes by 1% on average. Its competing phases and elements may have used any of our builds. Put on one zero, their energies agreed within 0.13 meV per atom in nine of ten, but about one magnetic run in fifty ended in another state."}, "notes": ["A learned potential took the relaxation's first steps, and DFT finished it. No distortion of lower symmetry was looked for, except any that an order of spins or orbitals brings, so the crystal may be unstable against one.", "The hull is built from a list of measured and predicted phases of these elements, in the same method. Most of those were relaxed by a learned potential and then loosely by DFT, which in a few left the potential's cell as it was.", "A label such as Li1 counts that element's sites, in the structure's order.", "The formation energy is relative to bcc Li, hcp Mg and F₂ molecules.", "Our list of phases has no other structure of this formula, so none was compared.", "The gap of a halide in r²SCAN is typically 25 to 35% too narrow, by our tests."], "values": {"formation_energy_eV_per_atom": -3.468, "energy_above_hull_meV_per_atom": 35, "cohesive_energy_eV_per_atom": 4.66, "band_gap_eV": 8.57, "gap_is_direct": true, "least_direct_gap_eV": 8.57, "density_g_per_cm3": 2.87, "volume_Å3_per_atom": 9.75, "magnetic_order": "none", "dimensions_of_bonding": 3, "is_polar": true, "nearest_neighbours_Å": {"Li–F": 1.88, "Mg–F": 1.95}, "neighbours": {"Li1": "8 F (3 at 1.92 to 1.93, 1 at 2.16 and 4 at 2.65 to 2.66 Å)", "Li2": "6 F (4 at 1.88 to 2.01 and 2 at 2.47 to 2.59 Å)", "Mg": "6 F at 1.95 to 2.01 Å [MgF₆ octahedron, angles 86 to 94°]", "F1": "2 Li at 1.93 and 2.16 Å and 2 Mg at 2.01 Å", "F2": "3 Li (1 at 1.92, 1 at 2.47 and 1 at 2.65 Å) and 2 Mg at 1.97 and 1.98 Å", "F3": "3 Li (1 at 1.95, 1 at 2.59 and 1 at 2.66 Å) and 2 Mg at 1.95 and 1.97 Å", "F4": "3 Li (1 at 1.88, 1 at 1.90 and 1 at 2.01 Å) and 1 Mg at 1.98 Å"}, "shortest_distances_of_other_pairs_Å": {"Li–Mg": 2.93, "Li–Li": 3.03, "Mg–Mg": 3.61}, "lowest_mixture_of_other_formulas": [{"formula": "LiF", "space_group": "Fm-3m", "share_of_atoms": 0.5, "formation_energy_eV_per_atom": -3.171, "structure_is_from": "the Materials Project"}, {"formula": "MgF2", "space_group": "P4_2/mnm", "share_of_atoms": 0.5, "formation_energy_eV_per_atom": -3.835, "structure_is_from": "the Materials Project"}], "energy_above_that_mixture_meV_per_atom": 35}, "structure": {"cell": {"a": 17.777, "b": 5.07, "c": 5.194}, "sites": [["Li", "4a", 0, 0.2484, 0], ["Li", "8b", 0.2031, 0.2738, 0.0788], ["Mg", "8b", 0.1048, 0.2476, 0.5297], ["F", "4a", 0, 0.1173, 0.6036], ["F", "8b", 0.0758, 0.4194, 0.2037], ["F", "8b", 0.1349, 0.0806, 0.8527], ["F", "8b", 0.2074, 0.3757, 0.453]], "relaxed_in": "r²SCAN", "before_relaxation": {"source": "a calculated one from the Alexandria database", "space_group": "Cmc2_1", "cell": {"a": 18.129, "b": 5.18, "c": 5.26}, "sites": [["Li", "4a", 0, 0.2478, 0], ["Li", "8b", 0.2031, 0.2781, 0.0771], ["Mg", "8b", 0.1044, 0.2471, 0.5316], ["F", "4a", 0, 0.1194, 0.6056], ["F", "8b", 0.0757, 0.4213, 0.2062], ["F", "8b", 0.1338, 0.0818, 0.8567], ["F", "8b", 0.2067, 0.3705, 0.4525]]}}, "notes_on_the_results": {"notes": ["Through its 8 F, Li1 shares faces with 2 Mg, edges with 4 Li and 4 Mg, and corners with 6 Li and 2 Mg. Through its 6 F, Li2 shares a face with 1 Mg, edges with 1 Li and 2 Mg, and corners with 10 Li (Li–F–Li 105 to 144°) and 2 Mg. Through its 6 F, Mg shares faces with 2 Li, edges with 4 Li, and corners with 3 Li and 5 Mg (Mg–F–Mg 134 to 135°).", "The relaxed crystal is itself among the listed phases, one from Alexandria.", "No moments survive from a start with parallel spins.", "The band gap is direct, at Γ."]}, "run_times": {"relaxation_and_ground_state": ["The learned potential PET-MAD, first guess at the structure, which DFT may not use (24 atoms): 14 s on 4 vCPUs (AMD EPYC).", "r²SCAN single point (24 atoms, 48 k-points, spin-polarised): 37 s on 4 vCPUs (Intel Xeon).", "r²SCAN single point (24 atoms, 200 k-points): 6 s on 16 vCPUs (AMD EPYC).", "r²SCAN relaxation (24 atoms, 48 k-points, 5 steps): 15 s on 16 vCPUs (Intel Xeon).", "r²SCAN single point with band energies (24 atoms, 48 k-points, bands at 72 k-points): 11 s on 16 vCPUs (AMD EPYC).", "r²SCAN single point with band energies (24 atoms, 48 k-points, bands at 4 k-points): 19 s on 4 vCPUs (Intel Xeon).", "Together these used 13 vCPU-minutes."]}}